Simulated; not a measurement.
{"formula": "Cr2S3", "space_group": "R-3", "property": "band gap", "method": {"name": "HSE06, without phonons or spin–orbit coupling", "program": "dft", "known_error": "In our tests on 44 magnetic insulators of 3d metals, HSE06 missed the measured gap, mostly an edge of absorption, by 0.7 eV on average, and was usually too wide."}, "notes": ["The least direct gap is taken within one spin.", "HSE06 can open a false gap in a magnetic chalcogenide, pnictide or intermetallic compound of V, Cr, Fe, Co or Ni that is really a metal, or make a real gap far too wide: in one of our tests three times the measured one.", "The remaining notes are on the crystal's structure and ground state.", "r²SCAN can choose the wrong magnetic order, or give one to a crystal that really has none."], "caution": "The crystal's structure or ground state is in some doubt; see the notes after the results.", "structure": {"cell": {"a": 5.957, "c": 16.807}, "sites": [["Cr", "3a", 0, 0, 0], ["Cr", "3b", 0, 0, 0.5], ["Cr", "6c", 0, 0, 0.1735], ["S", "18f", 0.0058, 0.3247, 0.0867]], "relaxed_in": "r²SCAN", "starting_structure": "a calculated one from the Materials Project"}, "values": {"band_gap_eV": 1.34, "gap_type": "between opposite spins", "valence_top_at": "Γ", "conduction_bottom_at": "Γ", "least_direct_gap_eV": 1.4, "least_direct_gap_at": "Γ"}, "measured": ["Measured: band gap 0.98 eV (powder, UV-Vis absorption)."], "ground_state": {"method": "r²SCAN", "program": "dft", "energy_above_hull_meV_per_atom": 0, "band_gap_eV": 0.81, "magnetic_order": "ferrimagnetic", "kind_of_order_is_decided_in_this_method": false}, "notes_on_the_results": {"notes": ["The valence top is in the spin of the negative moments, and the conduction bottom in the other.", "The remaining notes are on the crystal's structure and ground state.", "The magnetic order is undecided, since the runs disagree on how the lowest states rank. Its opposed Cr moments are equal, as in an antiferromagnet, and it counts as ferrimagnetic only because no symmetry relates their sites.", "Against the structure on which the magnetic orders were first compared, the lowest one's relaxation strains the crystal by up to 1.1% and shifts atoms by up to 0.08 Å."]}, "run_times": {"this_property": ["HSE06 single point with band energies (10 atoms, 50 k-points, bands at 3 k-points, spin-polarised): 76 s on 16 vCPUs (AMD EPYC)."]}}